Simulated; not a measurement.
{"formula": "Ca8Rh3Au2", "space_group": "Cmmm", "property": "Bader charges", "method": {"name": "r²SCAN, with Bader's analysis of the density", "program": "our DFT code", "known_error": "In our tests on over 100 crystals, our DFT code's and VASP's mean charges of an element differed by 0.01 e in the median, and by about 0.3 e at most, in perchlorates, where our DFT code's match a calculation with all the electrons."}, "notes": ["Sites are numbered by element in the order of the structure's list, and are given only where an element's atoms differ by 0.05 e or more.", "A Bader charge is not an oxidation state: in a salt it's usually smaller, and in an alloy it also counts how the atoms share the space.", "Our own script averages the atoms' charges, and gives any maximum of the density on a bond between two like atoms of a non-metal or metalloid to those atoms.", "Electrons between the atoms, as in an electride, count as an atom's unless the density has a maximum there.", "The values leave out spin–orbit coupling."], "values": {"mean_charges_e": {"Ca": 1.26, "Rh": -2.05, "Au": -1.96}, "charges_of_unlike_sites_e": {"Rh1": -1.51, "Rh2": -2.32}, "mean_basin_volumes_Å3": {"Ca": 16.1, "Rh": 39.2, "Au": 48.4}}, "structure": {"cell": {"a": 9.831, "b": 14.145, "c": 4.936}, "sites": [["Ca", "4i", 0, 0.1174, 0], ["Ca", "4i", 0, 0.3826, 0], ["Ca", "8q", 0.2475, 0.3832, 0.5], ["Rh", "2c", 0.5, 0, 0.5], ["Rh", "4g", 0.2538, 0, 0], ["Au", "4j", 0, 0.2502, 0.5]], "relaxed_in": "r²SCAN", "starting_structure": "a calculated one from the Alexandria database"}, "ground_state": {"method": "r²SCAN", "program": "our DFT code", "energy_above_hull_meV_per_atom": 57, "magnetic_order": "none"}, "run_times": {"this_property": ["Our DFT code, r²SCAN single point with Bader charges (13 atoms, 250 k-points): 17 s on 16 vCPUs (Intel Xeon)."]}}